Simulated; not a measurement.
{"formula": "Ba2CaMnFe2F14", "space_group": "C2/c", "property": "effective masses", "method": {"name": "r²SCAN+U without spin–orbit coupling or phonons, as the bare bands' conductivity masses, averaged over each edge's carriers at 300 K", "program": "The DFT code and BoltzTraP2 26.3.1"}, "notes": ["A carrier's mass is the harmonic mean over directions.", "The distance to the next band is the least at one k-point, among the states within 0.1 eV of the edge.", "A density-of-states mass is that of one band with both spins which would hold as many carriers.", "The moments are held in their order, which a real crystal may have lost at 300 K. Another order, even of nearly the same energy, can halve or double a heavy mass.", "Values are capped at 50 mₑ. A heavier mass is only rough, and the interpolation's noise can make it far too light.", "These masses can depend strongly on the U, and with the same U two codes differed by a quarter in one of our tests. Real carriers in such a crystal may hop as small polarons, which are left out.", "Coordinates of k are in the reciprocal axes of the conventional cell.", "The remaining notes are on the crystal's structure and ground state.", "In our tests on five chlorides and bromides, the gap in r²SCAN with a U was up to 1.5 eV too narrow. We have tested no fluoride, whose gap may be several eV too narrow.", "r²SCAN+U can choose the wrong magnetic order, or give one to a crystal that really has none."], "caution": "Some of these results are doubtful; see the notes after them.", "structure": {"cell": {"a": 13.727, "b": 5.388, "c": 14.984, "beta": 91.39}, "sites": [["Ba", "8f", 0.1921, 0.4522, 0.1221], ["Ca", "4e", 0, 0.9428, 0.25], ["Mn", "4a", 0, 0, 0], ["Fe", "8f", 0.1192, 0.4947, 0.3761], ["F", "8f", 0.0106, 0.4029, 0.6565], ["F", "8f", 0.0557, 0.0957, 0.1226], ["F", "8f", 0.085, 0.3223, 0.4839], ["F", "8f", 0.126, 0.2161, 0.2966], ["F", "8f", 0.1279, 0.2014, 0.9517], ["F", "8f", 0.161, 0.2869, 0.7778], ["F", "8f", 0.2528, 0.4436, 0.4108]], "relaxed_in": "r²SCAN+U (U = 1.7 eV on Mn and 2.5 eV on Fe)", "starting_structure": "a calculated one from the Materials Project"}, "values": {"electron_mass_mₑ": "over 50", "electron_masses_by_direction_mₑ": {"along b": "over 50", "along a": "over 50", "along c": "over 50"}, "electron_density_of_states_mass_mₑ": 24, "effective_density_of_conduction_states_at_300_K_per_cm3": 3e+21, "conduction_bottom_at": "Γ", "distance_to_the_next_conduction_band_of_its_spin_eV": 0.0, "distance_to_the_conduction_bottom_of_the_other_spin_eV": 3.31, "hole_mass_mₑ": "over 50", "hole_masses_by_direction_mₑ": {"along c": "over 50", "along b": "over 50", "normal to the bc plane": "over 50"}, "hole_density_of_states_mass_mₑ": 15, "effective_density_of_valence_states_at_300_K_per_cm3": 1.4e+21, "valence_top_at": "zone-boundary point k = (0.5, 0.5, 0)", "distance_to_the_next_valence_band_of_its_spin_eV": 0.0, "distance_to_the_valence_top_of_the_other_spin_eV": 2.14}, "ground_state": {"method": "r²SCAN+U", "program": "dft", "energy_above_hull_meV_per_atom": 0, "magnetic_order": "ferrimagnetic", "kind_of_order_is_decided_in_this_method": false}, "notes_on_the_results": {"notes": ["Electrons, whose edge lies at Γ: 120 mₑ along b, 730 along a and 3700 along c, with a harmonic mean of 300. Their density-of-states mass, that of one band with both spins which would hold as many carriers as all their valleys do, is 24.2 mₑ. Two bands of one spin meet at the edge, to within 5 meV. The other spin's edge lies about 3.31 eV higher.", "Holes, whose edge lies at the zone-boundary point k = (0.5, 0.5, 0): 70 mₑ along c, 110 along b and 210 normal to the bc plane, with a harmonic mean of 110. Their density-of-states mass, that of one band with both spins which would hold as many carriers as all their valleys do, is 14.9 mₑ. At the edge's own wavevector, the next band of its spin lies 0.04 eV lower. Among the states within 0.1 eV of the edge, that vertical distance falls to zero. The other spin's edge lies about 2.14 eV lower.", "The remaining notes are on the crystal's structure and ground state.", "The magnetic order is undecided, since the lowest states are too close to rank with confidence."], "on_the_method": {"known_error": "We have no test on magnets or on bands as narrow as its electrons' and holes', whose masses depend strongly on the functional and the U, and whose real carriers often hop as small polarons."}}, "run_times": {"this_property": ["r²SCAN+U single point with band energies, 7 runs (40 atoms, 80 k-points, spin-polarised): from 35 s (bands at 1 k-point) to 3.2 min (bands at 160 k-points) on 16 vCPUs (AMD EPYC), summing to 13 min.", "BoltzTraP2, band interpolation and Boltzmann transport (40 atoms, 14 bands, 34 irreducible k-points): 4 s on 4 vCPUs (Intel Xeon).", "Together these used 3.5 vCPU-hours."]}}